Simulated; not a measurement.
{"formula": "BaSn2I6", "space_group": "R-3m", "property": "relaxed structure and formation energy", "method": {"name": "r²SCAN+rVV10", "program": "our DFT code", "known_error": "On layered crystals in our tests, it missed measured formation enthalpies by 0.08 eV per atom and volumes by 1.9% on average. Its competing phases and elements may have used any of our builds. Put on one zero, their energies agreed within 0.13 meV per atom in nine of ten, but about one magnetic run in fifty ended in another state."}, "notes": ["A learned potential took the relaxation's first steps, and DFT finished it. No distortion of lower symmetry was looked for, except any that an order of spins or orbitals brings, so the crystal may be unstable against one.", "The values with spin–orbit coupling rest on a further run, with no atom moved. All the others leave it out. In our tests on six compounds, our DFT code and VASP differed by 0.01 eV per atom on average in the coupling's effect on the formation energy.", "The hull is built from a list of measured and predicted phases of these elements, in the same method. Most of those were relaxed by a learned potential and then loosely by DFT, which in a few left the potential's cell as it was.", "A label such as I1 counts that element's sites, in the structure's order.", "Through its 6 I, Ba shares edges with 6 Ba. Through its 6 I, Sn shares edges with 6 Sn.", "The formation energy is relative to bcc Ba, grey Sn and solid I₂.", "The gap of a halide in r²SCAN+rVV10 is typically 25 to 35% too narrow, by our tests.", "With spin–orbit coupling a gap in r²SCAN+rVV10 is usually too narrow, so it needn't be nearer the real one than the gap without."], "structure": {"cell": {"a": 4.667, "c": 62.934}, "sites": [["Ba", "3a", 0, 0, 0], ["Sn", "6c", 0, 0, 0.4464], ["I", "6c", 0, 0, 0.0852], ["I", "6c", 0, 0, 0.1924], ["I", "6c", 0, 0, 0.3007]], "relaxed_in": "r²SCAN+rVV10", "before_relaxation": {"source": "a calculated one, made by putting other elements into a structure from the Materials Project or the Crystallography Open Database and relaxing it with the learned potential PET-OMat", "space_group": "R-3m", "cell": {"a": 4.796, "c": 68.404}, "sites": [["Ba", "3a", 0, 0, 0], ["Sn", "6c", 0, 0, 0.4455], ["I", "6c", 0, 0, 0.0869], ["I", "6c", 0, 0, 0.1961], ["I", "6c", 0, 0, 0.3038]]}}, "values": {"formation_energy_eV_per_atom": -0.985, "energy_above_hull_meV_per_atom": 62, "cohesive_energy_eV_per_atom": 2.97, "band_gap_eV": 1.94, "gap_is_direct": false, "least_direct_gap_eV": 2.14, "density_g_per_cm3": 4.77, "volume_Å3_per_atom": 43.97, "magnetic_order": "none", "formation_energy_with_spin_orbit_eV_per_atom": -0.966, "band_gap_with_spin_orbit_eV": 1.82, "least_direct_gap_with_spin_orbit_eV": 1.96, "dimensions_of_bonding": 2, "is_polar": false, "nearest_neighbours_Å": {"Sn–I": 3.22, "Ba–I": 3.39}, "neighbours": {"Ba": "6 I at 3.39 Å [BaI₆ octahedron]", "Sn": "6 I at 3.22 Å [SnI₆ octahedron, angles 87 to 93°]", "I1": "3 Sn at 3.22 Å", "I2": "3 Sn at 3.22 Å", "I3": "3 Ba at 3.39 Å"}, "lowest_mixture_of_other_formulas": [{"formula": "SnI2", "space_group": "P3m1", "share_of_atoms": 0.667, "formation_energy_eV_per_atom": -0.523, "structure_is_by_analogy": true}, {"formula": "BaI2", "space_group": "Pnma", "share_of_atoms": 0.333, "formation_energy_eV_per_atom": -2.096, "structure_is_from": "the Materials Project"}], "energy_above_that_mixture_meV_per_atom": 62}, "notes_on_the_results": {"notes": ["The strongest bonds, judged by their lengths, form layers, and the shortest contact between those is I–I at 4.21 Å.", "Another structure of this formula, one from Alexandria in space group Pnnm, lies 5 meV per atom below the crystal, which counts as a tie, and has nearly the same volume.", "No moments survive from a start with parallel spins.", "The band gap is indirect, from a point near k = (0.33, 0.33, 0) to Γ. The least direct gap lies at Γ. Here k is in the reciprocal axes of the conventional cell."]}, "run_times": {"relaxation_and_ground_state": ["Our DFT code, r²SCAN+rVV10 single point (9 atoms, 25 k-points, spin-polarised): 12 s on 4 vCPUs (Intel Xeon 6975P-C).", "Our DFT code, r²SCAN+rVV10 relaxation (9 atoms, 25 k-points, 7 steps): 12 s on 4 vCPUs (AMD EPYC 9R45).", "Our DFT code, r²SCAN+rVV10 relaxation (9 atoms, 121 k-points, 2 steps): 7 s on 16 vCPUs (Intel Xeon Platinum 8488C).", "Our DFT code, r²SCAN+rVV10 single point with band energies, 3 runs (9 atoms, 25 k-points): from 13 s (bands at 18 k-points) to 23 s (bands at 40 k-points) on 4 vCPUs (Intel Xeon), summing to 56 s.", "Our DFT code, r²SCAN+rVV10 single point (9 atoms, 25 k-points): 12 s on 4 vCPUs (Intel Xeon).", "Our DFT code, r²SCAN+rVV10+SOC single point with band energies, 2 runs (9 atoms, 25 k-points): 13 s (bands at 9 k-points) and 25 s (with a search for the band edges over many further k-points) on 16 vCPUs (Intel Xeon).", "Together these used 18 vCPU-minutes."]}}